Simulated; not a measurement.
{"material": "amorphous HfO₂ on InGaP₂", "family": "amorphous insulators on silicon, germanium and other cubic channels", "design": {"channel": "InGaP2", "host": "Hf", "guest": "Hf", "share": 0.3, "nitrogen": 0}, "what": "one periodic stack of amorphous HfO₂ and InGaP₂(001), with two interfaces", "formula": "Ga24Hf42In24O96P40", "method": "A stack is periodic, with two abrupt interfaces on InGaP₂(001), and has no native oxide, interlayer, hydrogen or fixed charge. Both of the channel's faces end in Ga and In. The insulator has just enough extra anions to take the electrons of the faces' cut bonds. The channel is an unstrained, ordered cell of eight atoms, and not a random alloy. The insulator was melted and quenched between the faces by the learned potential PET-MAD, with every mass set to 25 u, under restraints that keep the channel whole, its back bonds free of anions, the anions apart and the film unpolarised. Then r²SCAN relaxed it for up to about eight steps at one k-point, with the channel's inner planes held, and lined up the two sides by the potentials at their atoms. The insulator's edges are medians over 6 cells of the glass alone, which PET-MAD quenched and r²SCAN relaxed. They are from PBE0 with 1/ε∞ of exact exchange, in one snapshot of PET-MAD's zero-point and 300 K vibrations. The channel's edges are HSE06's at r²SCAN's lattice, with the valence edge raised as spin–orbit coupling raises r²SCAN's. The code is our DFT code, but for the channel's lattice and spin–orbit shift and the glass's ε∞, which are VASP's.", "check_against_measurements": {"summary": "This method failed its check, against internal photoemission from one group on 12 channels and photoemission from seven groups on silicon. Between channels, a change in the insulator's conduction edge over the channel's valence edge was 0.68 eV off (root mean square), where 0.5 was allowed and predicting no change gives 0.70. A change of insulator was 0.69 eV off for electrons, against 0.64, and 0.87 for holes, against 0.92. Without silica, both were about twice as far off as predicting no change. Against internal photoemission, the conduction edges of insulators other than silica lay 0.5 eV too low on silicon, on average, and 0.5 eV too high on germanium. Barriers for holes were 0.7 eV too high on average, and Al₂O₃'s and HfO₂'s on silicon 0.9 to 2.3 eV too high. Nine of the alloy channels weren't compared, SiGe among them. The channel's gap, which the barrier for electrons subtracts, is unchecked, as are the density, the permittivity and the bonds.", "properties": {}}, "caveats": ["The potential feels no long-range field, and it sets where the ions near the interface end up, and so the interface's dipole. Melting eight pairs again in r²SCAN moved their mean barriers by up to 0.7 eV, and the standard errors leave that out.", "A stack has a gap if r²SCAN gives it over 0.3 eV at its one k-point. The others are averaged in, and the mean is unsound if they are the majority.", "By our own rule, a cell is partly crystallised if its cations' strongest Bragg peak is over half a perfect crystal's. Glassy ones have 0.15 to 0.4 of it, and some lie between.", "The hybrid's gaps of these glasses can miss those of real films by about 2 eV either way. Silica's is 9.9 eV against a measured 8.9 (Afanas'ev and Stesmans, 2000)."], "this_stack": {"electron_barrier_ev": 2.337, "hole_barrier_ev": 2.154, "r2scan_gap_at_one_k_point_ev": 1.632}, "mean_of_all_stacks": {"electron_barrier_ev": 2.104, "hole_barrier_ev": 2.387, "percent_with_a_gap": 100.0}, "partly_crystallised": false, "strongest_bragg_peak_of_the_cations": 0.209, "mean_atom_of_the_channel_faces": {"bonds_to_insulator_anions": 2.062, "bonds_to_insulator_cations": 0.125, "bonds_along_the_face": 0.0, "share_with_under_four_bonds": 0.125}, "largest_force_left_ev_angstrom": 0.729, "quench_ps": 13.8, "structure_from_learned_potential": {"lattice_angstrom": [[11.355, 0.0, 0.0], [0.0, 11.355, 0.0], [0.0, 0.0, 30.845]], "sites_fractional": [["Ga", 0.9945, 0.0015, 0.4576], ["In", 0.2126, 0.2317, 0.4617], ["Ga", 0.9766, 0.4884, 0.4631], ["In", 0.2625, 0.7671, 0.4746], ["Ga", 0.5271, 0.0363, 0.4537], ["In", 0.7665, 0.2618, 0.4547], ["Ga", 0.5351, 0.5155, 0.4537], ["In", 0.7745, 0.7939, 0.4717], ["P", 0.109, 0.3799, 0.415], ["P", 0.3782, 0.1367, 0.4156], ["P", 0.1221, 0.8683, 0.42], ["P", 0.3878, 0.6337, 0.4221], ["P", 0.6174, 0.3739, 0.41], ["P", 0.888, 0.1233, 0.4099], ["P", 0.624, 0.8821, 0.4165], ["P", 0.8771, 0.637, 0.4197], ["Ga", 0.003, 0.2528, 0.3674], ["In", 0.2514, 0.9992, 0.3696], ["Ga", 0.9988, 0.7453, 0.3708], ["In", 0.2522, 0.5016, 0.3709], ["Ga", 0.496, 0.2513, 0.367], ["In", 0.7507, 0.0008, 0.3663], ["Ga", 0.505, 0.7559, 0.3702], ["In", 0.7566, 0.5092, 0.3684], ["P", 0.1144, 0.125, 0.3221], ["P", 0.3856, 0.375, 0.3221], ["P", 0.1144, 0.625, 0.3221], ["P", 0.3856, 0.875, 0.3221], ["P", 0.6144, 0.125, 0.3221], ["P", 0.8856, 0.375, 0.3221], ["P", 0.6144, 0.625, 0.3221], ["P", 0.8856, 0.875, 0.3221], ["Ga", 0.0, 0.0, 0.2761], ["In", 0.25, 0.25, 0.2761], ["Ga", 0.0, 0.5, 0.2761], ["In", 0.25, 0.75, 0.2761], ["Ga", 0.5, 0.0, 0.2761], ["In", 0.75, 0.25, 0.2761], ["Ga", 0.5, 0.5, 0.2761], ["In", 0.75, 0.75, 0.2761], ["P", 0.1144, 0.375, 0.2301], ["P", 0.3856, 0.125, 0.2301], ["P", 0.1144, 0.875, 0.2301], ["P", 0.3856, 0.625, 0.2301], ["P", 0.6144, 0.375, 0.2301], ["P", 0.8856, 0.125, 0.2301], ["P", 0.6144, 0.875, 0.2301], ["P", 0.8856, 0.625, 0.2301], ["Ga", 0.0, 0.25, 0.1841], ["In", 0.25, 0.0, 0.1841], ["Ga", 0.0, 0.75, 0.1841], ["In", 0.25, 0.5, 0.1841], ["Ga", 0.5, 0.25, 0.1841], ["In", 0.75, 0.0, 0.1841], ["Ga", 0.5, 0.75, 0.1841], ["In", 0.75, 0.5, 0.1841], ["P", 0.1144, 0.125, 0.138], ["P", 0.3856, 0.375, 0.138], ["P", 0.1144, 0.625, 0.138], ["P", 0.3856, 0.875, 0.138], ["P", 0.6144, 0.125, 0.138], ["P", 0.8856, 0.375, 0.138], ["P", 0.6144, 0.625, 0.138], ["P", 0.8856, 0.875, 0.138], ["Ga", 0.9994, 0.9992, 0.0928], ["In", 0.2541, 0.2446, 0.0927], ["Ga", 0.0011, 0.5, 0.0943], ["In", 0.2596, 0.7423, 0.0897], ["Ga", 0.503, 0.9937, 0.0898], ["In", 0.7503, 0.2463, 0.0885], ["Ga", 0.5037, 0.4945, 0.0903], ["In", 0.748, 0.752, 0.0902], ["P", 0.1153, 0.3734, 0.0499], ["P", 0.3714, 0.1059, 0.0461], ["P", 0.1135, 0.8741, 0.0484], ["P", 0.389, 0.607, 0.042], ["P", 0.612, 0.3665, 0.0391], ["P", 0.8878, 0.1138, 0.0423], ["P", 0.6196, 0.8751, 0.0387], ["P", 0.8842, 0.6143, 0.0489], ["Ga", 0.0097, 0.2461, 0.0033], ["In", 0.2201, 0.0017, 0.995], ["Ga", 0.0004, 0.7436, 0.0074], ["In", 0.2392, 0.4689, 0.9941], ["Ga", 0.4818, 0.2281, 0.0009], ["In", 0.7721, 0.9883, 0.9872], ["Ga", 0.5293, 0.7134, 0.9986], ["In", 0.7681, 0.4854, 0.9964], ["Hf", 0.28, 0.9769, 0.8743], ["O", 0.5795, 0.7058, 0.5931], ["O", 0.1202, 0.6683, 0.976], ["O", 0.4614, 0.2808, 0.7597], ["O", 0.8915, 0.3412, 0.7534], ["Hf", 0.4199, 0.0559, 0.6473], ["O", 0.5543, 0.1088, 0.9712], ["O", 0.698, 0.1659, 0.7308], ["Hf", 0.0313, 0.7327, 0.6602], ["O", 0.626, 0.7821, 0.8351], ["Hf", 0.8663, 0.4449, 0.6952], ["O", 0.1805, 0.7789, 0.7026], ["Hf", 0.0477, 0.0856, 0.8256], ["O", 0.6922, 0.2944, 0.8234], ["O", 0.2221, 0.2558, 0.746], ["O", 0.2351, 0.9001, 0.9372], ["O", 0.3689, 0.0915, 0.9132], ["O", 0.6976, 0.6264, 0.8831], ["O", 0.1175, 0.9547, 0.5548], ["O", 0.4268, 0.1574, 0.5927], ["Hf", 0.0672, 0.1382, 0.5537], ["O", 0.1791, 0.1975, 0.6009], ["Hf", 0.558, 0.9354, 0.8135], ["Hf", 0.2339, 0.2252, 0.9212], ["O", 0.6995, 0.9182, 0.7684], ["O", 0.6154, 0.06, 0.6517], ["O", 0.8779, 0.3205, 0.8786], ["O", 0.1918, 0.7041, 0.6032], ["O", 0.9428, 0.4639, 0.6267], ["O", 0.2533, 0.9911, 0.6464], ["O", 0.798, 0.5171, 0.8219], ["O", 0.8823, 0.082, 0.8427], ["O", 0.1139, 0.9162, 0.8394], ["O", 0.627, 0.6264, 0.6731], ["O", 0.4619, 0.9229, 0.6948], ["Hf", 0.9302, 0.8704, 0.5649], ["O", 0.4555, 0.8963, 0.878], ["O", 0.312, 0.5456, 0.9399], ["Hf", 0.6378, 0.4659, 0.8505], ["O", 0.6213, 0.9941, 0.5655], ["O", 0.4613, 0.7136, 0.7231], ["O", 0.7096, 0.6732, 0.761], ["O", 0.2562, 0.9911, 0.7341], ["O", 0.4924, 0.4425, 0.6884], ["O", 0.0334, 0.3737, 0.6951], ["O", 0.3294, 0.8106, 0.5342], ["Hf", 0.6396, 0.3043, 0.761], ["O", 0.9006, 0.7455, 0.8731], ["O", 0.6573, 0.4728, 0.5918], ["O", 0.5863, 0.3621, 0.8991], ["O", 0.0775, 0.115, 0.487], ["Hf", 0.3281, 0.8271, 0.7423], ["O", 0.656, 0.8512, 0.9239], ["O", 0.1352, 0.1581, 0.9756], ["O", 0.8417, 0.5045, 0.5527], ["O", 0.885, 0.8255, 0.9723], ["O", 0.7412, 0.0797, 0.9255], ["Hf", 0.5774, 0.5756, 0.736], ["O", 0.9615, 0.8709, 0.7021], ["O", 0.2025, 0.2649, 0.526], ["O", 0.4664, 0.0057, 0.509], ["O", 0.5093, 0.0506, 0.7657], ["Hf", 0.972, 0.4264, 0.9186], ["O", 0.2949, 0.5039, 0.7386], ["O", 0.6203, 0.5336, 0.5007], ["O", 0.3159, 0.3303, 0.8789], ["O", 0.4023, 0.6482, 0.6441], ["O", 0.2982, 0.0788, 0.8211], ["Hf", 0.8056, 0.3609, 0.5936], ["Hf", 0.3211, 0.2981, 0.573], ["Hf", 0.3473, 0.1288, 0.763], ["O", 0.9669, 0.2722, 0.5824], ["Hf", 0.0717, 0.7496, 0.8326], ["O", 0.6589, 0.6416, 0.9705], ["O", 0.0564, 0.5707, 0.5059], ["O", 0.7035, 0.444, 0.7264], ["Hf", 0.5309, 0.5225, 0.6313], ["O", 0.6108, 0.7667, 0.511], ["O", 0.9047, 0.9144, 0.4955], ["Hf", 0.802, 0.719, 0.929], ["Hf", 0.0026, 0.5559, 0.5672], ["O", 0.4044, 0.861, 0.7973], ["O", 0.8865, 0.3668, 0.4827], ["O", 0.1287, 0.3684, 0.9386], ["O", 0.6344, 0.146, 0.4801], ["O", 0.127, 0.5808, 0.6732], ["O", 0.9179, 0.7622, 0.7884], ["O", 0.038, 0.5252, 0.7756], ["O", 0.804, 0.8875, 0.6076], ["Hf", 0.7647, 0.1774, 0.8705], ["Hf", 0.531, 0.7776, 0.6606], ["O", 0.0679, 0.892, 0.6317], ["O", 0.8963, 0.6443, 0.696], ["Hf", 0.9493, 0.4162, 0.8151], ["Hf", 0.0789, 0.3243, 0.634], ["Hf", 0.7822, 0.695, 0.824], ["O", 0.1469, 0.454, 0.588], ["O", 0.4353, 0.7462, 0.9478], ["Hf", 0.2497, 0.7173, 0.9368], ["O", 0.1939, 0.7275, 0.7833], ["Hf", 0.819, 0.7891, 0.7286], ["Hf", 0.2574, 0.5534, 0.6281], ["O", 0.6872, 0.8504, 0.6884], ["O", 0.5621, 0.481, 0.7924], ["Hf", 0.4218, 0.4246, 0.9113], ["O", 0.042, 0.0658, 0.7595], ["O", 0.3914, 0.4566, 0.595], ["O", 0.8288, 0.7335, 0.5342], ["O", 0.9686, 0.7068, 0.5981], ["Hf", 0.156, 0.5991, 0.7392], ["O", 0.7894, 0.3286, 0.656], ["O", 0.4431, 0.2879, 0.5259], ["O", 0.9012, 0.344, 0.9746], ["O", 0.3888, 0.1737, 0.6917], ["O", 0.4271, 0.8853, 0.6096], ["Hf", 0.5051, 0.8582, 0.5484], ["Hf", 0.627, 0.011, 0.7179], ["Hf", 0.0434, 0.2393, 0.7399], ["O", 0.1462, 0.1119, 0.8831], ["Hf", 0.7433, 0.0482, 0.6049], ["Hf", 0.3489, 0.3532, 0.7107], ["O", 0.4849, 0.5655, 0.8751], ["Hf", 0.5592, 0.0188, 0.917], ["O", 0.7024, 0.2145, 0.5727], ["O", 0.8746, 0.5624, 0.9434], ["O", 0.2518, 0.374, 0.6553], ["O", 0.021, 0.5079, 0.8639], ["Hf", 0.1081, 0.9857, 0.6923], ["Hf", 0.6921, 0.6217, 0.549], ["Hf", 0.5525, 0.1584, 0.5395], ["O", 0.0569, 0.1508, 0.6789], ["O", 0.3726, 0.3161, 0.9655], ["O", 0.1924, 0.7176, 0.8781], ["O", 0.9096, 0.0542, 0.5707], ["O", 0.045, 0.2603, 0.8094], ["Hf", 0.2289, 0.8743, 0.5958], ["O", 0.6094, 0.0701, 0.8568], ["Hf", 0.5421, 0.731, 0.8932]]}, "structure_after_r2scan": {"lattice_angstrom": [[11.355, 0.0, 0.0], [0.0, 11.355, 0.0], [0.0, 0.0, 30.845]], "sites_fractional": [["Ga", 0.9995, 0.0031, 0.4555], ["In", 0.2165, 0.2319, 0.4629], ["Ga", 0.9736, 0.4811, 0.4669], ["In", 0.2655, 0.771, 0.4739], ["Ga", 0.5258, 0.0359, 0.4522], ["In", 0.7673, 0.2624, 0.4566], ["Ga", 0.5406, 0.5214, 0.4498], ["In", 0.7743, 0.7943, 0.4691], ["P", 0.1071, 0.3784, 0.4164], ["P", 0.3781, 0.1392, 0.4148], ["P", 0.1246, 0.8674, 0.4184], ["P", 0.388, 0.6367, 0.4208], ["P", 0.6194, 0.3712, 0.4094], ["P", 0.889, 0.1275, 0.4101], ["P", 0.6234, 0.8828, 0.415], ["P", 0.8811, 0.634, 0.4208], ["Ga", 0.0041, 0.254, 0.3673], ["In", 0.2522, 0.0001, 0.3694], ["Ga", 0.9998, 0.7439, 0.3709], ["In", 0.2507, 0.5017, 0.3716], ["Ga", 0.4971, 0.2513, 0.3663], ["In", 0.7522, 0.003, 0.3664], ["Ga", 0.5049, 0.7565, 0.3693], ["In", 0.7581, 0.5099, 0.3688], ["P", 0.1144, 0.125, 0.3221], ["P", 0.3856, 0.375, 0.3221], ["P", 0.1144, 0.625, 0.3221], ["P", 0.3856, 0.875, 0.3221], ["P", 0.6144, 0.125, 0.3221], ["P", 0.8856, 0.375, 0.3221], ["P", 0.6144, 0.625, 0.3221], ["P", 0.8856, 0.875, 0.3221], ["Ga", 0.0, 0.0, 0.2761], ["In", 0.25, 0.25, 0.2761], ["Ga", 0.0, 0.5, 0.2761], ["In", 0.25, 0.75, 0.2761], ["Ga", 0.5, 0.0, 0.2761], ["In", 0.75, 0.25, 0.2761], ["Ga", 0.5, 0.5, 0.2761], ["In", 0.75, 0.75, 0.2761], ["P", 0.1144, 0.375, 0.2301], ["P", 0.3856, 0.125, 0.2301], ["P", 0.1144, 0.875, 0.2301], ["P", 0.3856, 0.625, 0.2301], ["P", 0.6144, 0.375, 0.2301], ["P", 0.8856, 0.125, 0.2301], ["P", 0.6144, 0.875, 0.2301], ["P", 0.8856, 0.625, 0.2301], ["Ga", 0.0, 0.25, 0.1841], ["In", 0.25, 0.0, 0.1841], ["Ga", 0.0, 0.75, 0.1841], ["In", 0.25, 0.5, 0.1841], ["Ga", 0.5, 0.25, 0.1841], ["In", 0.75, 0.0, 0.1841], ["Ga", 0.5, 0.75, 0.1841], ["In", 0.75, 0.5, 0.1841], ["P", 0.1144, 0.125, 0.138], ["P", 0.3856, 0.375, 0.138], ["P", 0.1144, 0.625, 0.138], ["P", 0.3856, 0.875, 0.138], ["P", 0.6144, 0.125, 0.138], ["P", 0.8856, 0.375, 0.138], ["P", 0.6144, 0.625, 0.138], ["P", 0.8856, 0.875, 0.138], ["Ga", 0.9971, 0.0001, 0.0927], ["In", 0.2505, 0.2496, 0.0932], ["Ga", 0.0, 0.5002, 0.0946], ["In", 0.2586, 0.7433, 0.09], ["Ga", 0.5012, 0.9948, 0.0906], ["In", 0.749, 0.2503, 0.0892], ["Ga", 0.5014, 0.4961, 0.0899], ["In", 0.7479, 0.7528, 0.0901], ["P", 0.1129, 0.3761, 0.0494], ["P", 0.3702, 0.1116, 0.0481], ["P", 0.1119, 0.8749, 0.0492], ["P", 0.3845, 0.6078, 0.0417], ["P", 0.6112, 0.3695, 0.0391], ["P", 0.8862, 0.1207, 0.0426], ["P", 0.6166, 0.8778, 0.0405], ["P", 0.8841, 0.6142, 0.0495], ["Ga", 0.007, 0.2529, 0.0016], ["In", 0.2173, 0.0132, 0.999], ["Ga", 0.0002, 0.7427, 0.0074], ["In", 0.2204, 0.4818, 0.9913], ["Ga", 0.4786, 0.2327, 0.0021], ["In", 0.7347, 0.0277, 0.9921], ["Ga", 0.5281, 0.7159, 0.0002], ["In", 0.7678, 0.489, 0.9957], ["Hf", 0.2555, 0.9602, 0.8779], ["O", 0.5986, 0.7378, 0.589], ["O", 0.1231, 0.6626, 0.9774], ["O", 0.4728, 0.2694, 0.765], ["O", 0.8722, 0.317, 0.7658], ["Hf", 0.4341, 0.0589, 0.6474], ["O", 0.5536, 0.103, 0.977], ["O", 0.6896, 0.1707, 0.7277], ["Hf", 0.0573, 0.7375, 0.6639], ["O", 0.6179, 0.8038, 0.8358], ["Hf", 0.8553, 0.4764, 0.6855], ["O", 0.2045, 0.7605, 0.7115], ["Hf", 0.0299, 0.0877, 0.8266], ["O", 0.6821, 0.3003, 0.8254], ["O", 0.2323, 0.2529, 0.7521], ["O", 0.2307, 0.9057, 0.9442], ["O", 0.3617, 0.0866, 0.9177], ["O", 0.6884, 0.6356, 0.8825], ["O", 0.1158, 0.9581, 0.5587], ["O", 0.429, 0.155, 0.5911], ["Hf", 0.0666, 0.1415, 0.5535], ["O", 0.179, 0.2002, 0.6018], ["Hf", 0.5065, 0.9372, 0.8192], ["Hf", 0.2361, 0.2237, 0.9206], ["O", 0.7551, 0.9371, 0.7582], ["O", 0.63, 0.0618, 0.6499], ["O", 0.8738, 0.3332, 0.8783], ["O", 0.2185, 0.7126, 0.6184], ["O", 0.9442, 0.4649, 0.6233], ["O", 0.2677, 0.9978, 0.6499], ["O", 0.7936, 0.5263, 0.8226], ["O", 0.8666, 0.0914, 0.8453], ["O", 0.1007, 0.9204, 0.8397], ["O", 0.6492, 0.611, 0.6688], ["O", 0.4791, 0.9178, 0.6893], ["Hf", 0.9343, 0.8747, 0.561], ["O", 0.437, 0.8904, 0.881], ["O", 0.3107, 0.5505, 0.9387], ["Hf", 0.6337, 0.4722, 0.8503], ["O", 0.6233, 0.9981, 0.5624], ["O", 0.4782, 0.7082, 0.7149], ["O", 0.7105, 0.6885, 0.761], ["O", 0.2648, 0.9936, 0.7361], ["O", 0.5142, 0.4262, 0.6965], ["O", 0.985, 0.3611, 0.6931], ["O", 0.3274, 0.8101, 0.5344], ["Hf", 0.659, 0.3113, 0.7603], ["O", 0.8866, 0.7569, 0.8758], ["O", 0.6406, 0.4799, 0.5772], ["O", 0.5873, 0.3688, 0.9011], ["O", 0.085, 0.1106, 0.4869], ["Hf", 0.3556, 0.8336, 0.7321], ["O", 0.6433, 0.8556, 0.9256], ["O", 0.1311, 0.1634, 0.9746], ["O", 0.8458, 0.5261, 0.5539], ["O", 0.8896, 0.8193, 0.9735], ["O", 0.7264, 0.0933, 0.9273], ["Hf", 0.5885, 0.5789, 0.7353], ["O", 0.9882, 0.8692, 0.7078], ["O", 0.1926, 0.2708, 0.5265], ["O", 0.4626, 0.0095, 0.5072], ["O", 0.512, 0.0231, 0.7628], ["Hf", 0.9697, 0.4395, 0.917], ["O", 0.3173, 0.5063, 0.7417], ["O", 0.6453, 0.5514, 0.49], ["O", 0.3176, 0.3289, 0.8789], ["O", 0.4373, 0.6206, 0.6385], ["O", 0.3451, 0.0418, 0.8244], ["Hf", 0.8018, 0.3744, 0.5847], ["Hf", 0.3202, 0.2924, 0.5726], ["Hf", 0.3585, 0.1278, 0.7661], ["O", 0.962, 0.2696, 0.5871], ["Hf", 0.0552, 0.7429, 0.8403], ["O", 0.6569, 0.6443, 0.9728], ["O", 0.0596, 0.5622, 0.508], ["O", 0.7258, 0.457, 0.7287], ["Hf", 0.5587, 0.4831, 0.6349], ["O", 0.6057, 0.7725, 0.5066], ["O", 0.9099, 0.9116, 0.4913], ["Hf", 0.7931, 0.7312, 0.932], ["Hf", 0.0141, 0.5614, 0.5698], ["O", 0.3991, 0.82, 0.7921], ["O", 0.8802, 0.3646, 0.4911], ["O", 0.1261, 0.3748, 0.9372], ["O", 0.6327, 0.146, 0.4781], ["O", 0.1326, 0.5733, 0.6776], ["O", 0.9185, 0.7564, 0.7922], ["O", 0.0528, 0.4643, 0.7677], ["O", 0.8194, 0.8985, 0.6074], ["Hf", 0.7476, 0.1865, 0.8721], ["Hf", 0.5556, 0.7661, 0.6544], ["O", 0.0877, 0.9002, 0.6393], ["O", 0.9083, 0.6506, 0.6922], ["Hf", 0.9396, 0.4133, 0.816], ["Hf", 0.0791, 0.3232, 0.6379], ["Hf", 0.7723, 0.7057, 0.8246], ["O", 0.1617, 0.4609, 0.5924], ["O", 0.4354, 0.7483, 0.9498], ["Hf", 0.2549, 0.7253, 0.9403], ["O", 0.1546, 0.6839, 0.7953], ["Hf", 0.8333, 0.8011, 0.7299], ["Hf", 0.274, 0.5439, 0.6353], ["O", 0.7, 0.8414, 0.6852], ["O", 0.5665, 0.4864, 0.7906], ["Hf", 0.42, 0.4263, 0.9117], ["O", 0.042, 0.0827, 0.7611], ["O", 0.4006, 0.4208, 0.6069], ["O", 0.8274, 0.7454, 0.5338], ["O", 0.9992, 0.7204, 0.5957], ["Hf", 0.1667, 0.5824, 0.7445], ["O", 0.7365, 0.3901, 0.6447], ["O", 0.4348, 0.2859, 0.5231], ["O", 0.9007, 0.3521, 0.9733], ["O", 0.401, 0.1708, 0.6942], ["O", 0.4267, 0.8908, 0.6072], ["Hf", 0.5053, 0.8626, 0.5468], ["Hf", 0.6427, 0.0058, 0.7165], ["Hf", 0.0441, 0.2597, 0.7453], ["O", 0.1508, 0.112, 0.8795], ["Hf", 0.7478, 0.053, 0.5999], ["Hf", 0.3613, 0.3488, 0.7168], ["O", 0.4802, 0.5667, 0.8742], ["Hf", 0.5437, 0.0208, 0.9184], ["O", 0.7008, 0.2229, 0.5688], ["O", 0.8676, 0.5691, 0.9424], ["O", 0.2426, 0.3745, 0.6669], ["O", 0.0149, 0.5337, 0.8626], ["Hf", 0.119, 0.002, 0.696], ["Hf", 0.6903, 0.6335, 0.5448], ["Hf", 0.55, 0.1608, 0.537], ["O", 0.0731, 0.1663, 0.6818], ["O", 0.3745, 0.3148, 0.9645], ["O", 0.2073, 0.7595, 0.8814], ["O", 0.9059, 0.0591, 0.5617], ["O", 0.0471, 0.2626, 0.8157], ["Hf", 0.237, 0.88, 0.5996], ["O", 0.5931, 0.0736, 0.8598], ["Hf", 0.5355, 0.733, 0.8923]]}, "definitions": "The barrier for holes is the channel's valence edge less the insulator's, and that for electrons is the insulator's conduction edge less the channel's. By our own rule, the glass's valence edge passes over one filled level for every 20 anions, which in oxides usually puts it 0.2 to 0.7 eV under the highest, and with nitrogen can put it further. Its conduction edge passes over up to as many empty levels that are spread over fewer than ten atoms.", "run_times": ["r²SCAN and HSE06 on the channel's crystal in our DFT code (8 atoms): 85 s on 16 vCPUs (Intel Xeon).", "melt, quench and vibrations of the glass with PET-MAD, 6 runs (99 atoms): 858 to 1,550 s each on 4 vCPUs (AMD EPYC, Intel Xeon).", "r²SCAN relaxation of the glass in our DFT code, 6 runs (99 atoms): 121 to 575 s each on 16 vCPUs (AMD EPYC, Intel Xeon).", "levels of the glass in our DFT code, once with HSE06 and twice with dielectric-dependent PBE0, 6 runs (99 atoms): 457 to 883 s each on 16 vCPUs (AMD EPYC, Intel Xeon).", "melt and quench of the insulator on the channel with PET-MAD, 10 runs (226 atoms): 941 to 1,281 s each on 16 vCPUs (AMD EPYC).", "r²SCAN relaxation of the stack in our DFT code, 10 runs (226 atoms): 225 to 646 s each on 16 vCPUs (AMD EPYC, Intel Xeon)."]}